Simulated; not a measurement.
{"formula": "Ca2CuP", "space_group": "Amm2", "property": "orbital make-up of the electronic states", "method": {"name": "r²SCAN, with Löwdin's projections of the states", "program": "our DFT code", "known_error": "In our tests on 61 crystals, our DFT code and VASP agreed within 0.05 eV on a centre and 1 point on a share nine times in ten, but another choice of orbitals often changes a share by 10 to 60% of itself, and typically moves a centre by 0.1 eV, or by 0.3 for an early metal's d and 0.7 for a metal's p."}, "notes": ["Our DFT code projects the states on free atoms' orbitals, made orthogonal by Löwdin's method, and our own script averages over energy, so counts and shares are approximate.", "A shell's centre is the mean energy of the middle 80% of its filled states, over all its element's atoms, and its marks are the means around their 10% and 90% points. Its count includes its share of the bonds, so a formally empty shell has one too.", "Energies are from the Fermi level, and states are counted down to −12 eV, or −17 for P 3p. A shell may have gaps between its marks, so its centre is a mean and needn't be a level. Weight in a distant band can pull a mark far out, and the centre too.", "Densities of states are of both spins, and are converged to about 5%, except beside narrow peaks and in dips. Those at the Fermi level are averaged over about 0.1 eV, so beside a steep edge they take in its tail.", "The rest of the states lies in shells that aren't named, such as most elements' outer s, or in no orbital, as between the atoms. Most metals' empty p shells aren't projected on, so their neighbours' counts and shares take in part of that weight.", "The empty d shell of Ca is projected on for the shares, and not for the counts.", "The d shell of Ca is wide enough to take in part of the neighbours' states, so its weight at the Fermi level can be too high."], "values": {"filled_shells": {"Cu 3d": {"electrons_per_atom": 9.8, "centre_eV": -2.96, "lower_mark_eV": -3.7, "upper_mark_eV": -2.1}, "P 3p": {"electrons_per_atom": 4.8, "centre_eV": -2.69, "lower_mark_eV": -4.5, "upper_mark_eV": -0.8}}, "states_at_the_fermi_level_per_eV_per_atom": 0.33, "mean_states_per_eV_per_atom_in_ranges_from_the_fermi_level": {"−1.5 to 0 eV": 0.53, "−0.3 to 0 eV": 0.27, "0 to 0.3 eV": 0.32, "0 to 1.5 eV": 0.39}, "shares_at_the_fermi_level_percent": {"Ca 3d": 43, "P 3p": 16, "Cu 3d": 3, "the rest": 38}, "states_at_the_fermi_level_per_eV_per_atom_of_its_element": {"Ca 3d": 0.28, "Cu 3d": 0.046, "P 3p": 0.21}}, "structure": {"cell": {"a": 4.065, "b": 4.074, "c": 10.774}, "sites": [["Ca", "2a", 0, 0, 0], ["Ca", "2b", 0.5, 0, 0.281], ["Cu", "2a", 0, 0, 0.6976], ["P", "2b", 0.5, 0, 0.5718]], "relaxed_in": "r²SCAN", "starting_structure": "a calculated one from the Alexandria database"}, "ground_state": {"method": "r²SCAN", "program": "our DFT code", "energy_above_hull_meV_per_atom": 114, "magnetic_order": "none"}, "notes_on_the_results": {"notes": ["Within 1.5 eV of the Fermi level the density of states, per eV and atom and averaged over about 0.1 eV, is highest (0.97) at +1.40 eV. Within 1.5 eV of the Fermi level it is lowest (0.19) at +0.75 eV."]}, "run_times": {"this_property": ["Our DFT code, r²SCAN single point with density of states, 2 runs (4 atoms, 9×9×9 k-mesh, 4,624-point k-mesh for the density of states): 19 to 20 s each on 16 vCPUs (AMD EPYC).", "Of these, the runs added for the analysis of the shells (methods run: r²SCAN) used 5.1 vCPU-minutes.", "Of these, the runs added for the analysis of the Fermi level (methods run: r²SCAN) used 5.3 vCPU-minutes.", "A calculation may also rest on runs that weren't added for it."]}}